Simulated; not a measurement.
{"material": "amorphous SiO₂/largely crystalline HfO₂ with an oxide layer of 50% Dy and 50% Li", "family": "dipole layers between amorphous silica and largely crystalline hafnia", "design": {"dopant": "Li", "codopant": "Dy", "share": 50}, "added_cations_1e14_per_cm2": {"Dy": 3.63, "Li": 3.63}, "method": "Learned potentials made this structure. NEP89 quenched the two films, and PET-MAD relaxed them, and then, with every mass set to 25 u, melted the middle of the stack at 5000 K, held it at 3200 K for 4.5 ps, cooled it to 1400 K in 9 ps and then to 100 K, and relaxed it. r²SCAN in our DFT code at 500 eV (PAW, Γ point, dipole correction) then relaxed it for up to 12 steps, towards 0.12 eV/Å. Atoms tagged 0 stayed where the potentials put them, and those tagged 2 moved as one body. The undoped stacks' and crystalline oxides' values were calculated beforehand in our DFT code, with the same PAW files. A threshold shift is the vacuum step of a blank, which is the same stack with a layer of HfO₂, less this stack's. The learned potential is poor for open 4f shells, so it melted Y in place of Dy, and only the DFT relaxation tells the two apart. There Dy is trivalent, with its 4f electrons held in the core, so their levels are left out of the gap.", "check_against_measurements": "This method missed its check: for six elements, differences between mean shifts were 0.32 V off, where 0.25 was allowed and predicting no change gives 0.44. That supports a large change's direction, and not its size. The other quantities are unchecked. Measured with Dy alone, in other stacks: about −0.25 V from a 1 nm cap, of which an unknown share reached the interface (Van Elshocht et al., Journal of Vacuum Science and Technology B 27, 209, 2009). No measured shift was compared for Li.", "limits": "There is no silicon channel, gate metal or fixed charge, and the layer was put at the interface by hand. The potentials have no explicit long-range electrostatics. PET-MAD's energies favour large dipoles more than r²SCAN's do, so it probably exaggerates differences between layers. The slab's free faces can set its gap. The melt's height is fixed by an assumed volume for each oxide, which the added thickness mostly repeats.", "note": "This is one small glass. Its step scatters from glass to glass by 0.6 to 1.2 V, depending on the layer, so only the mean of many is a prediction. A state's shares are as our DFT code divides it among the atoms, and another division would give other shares.", "caution": "Some of these results are doubtful; see the notes after them.", "zero_of_the_shifts": "The blank only adds HfO₂ to HfO₂, which should shift nothing, yet its vacuum step lies 0.26 ± 0.05 V from that of the stack with no layer, for an unknown cause. So the zero of these shifts is unsure by about that much, and those from the blank were mostly more negative than the measured ones.", "threshold_shift_of_all_cells_V": {"mean": -0.614, "standard_error": 0.071, "cells": 128, "mean_from_the_stack_with_no_layer": -0.349}, "r2SCAN": {"vacuum_step_hafnia_less_silica_eV": -0.384, "slab_gap_eV": 4.149, "highest_filled_state_shares": {"Si": 0.0, "O": 0.95, "Hf": 0.03, "Dy": 0.01, "Li": 0.01}, "lowest_empty_state_shares": {"Si": 0.0, "O": 0.4, "Hf": 0.6, "Dy": 0.0, "Li": 0.0}, "threshold_shift_V": -1.221, "largest_force_left_eV_per_angstrom": 0.092, "dopants": {"Dy": {"effective_coordination_number": 5.33, "oxygen_bond_angstrom": 2.283, "share_of_its_oxygens_on_Si": 0.39, "share_of_its_oxygens_on_Hf": 0.83}, "Li": {"effective_coordination_number": 3.25, "oxygen_bond_angstrom": 1.979, "share_of_its_oxygens_on_Si": 0.43, "share_of_its_oxygens_on_Hf": 0.71}}, "Si_O_Si_bridges": 43, "oxygens_on_one_Si": 10, "O_O_bonds": 0}, "structure_from_the_learned_potentials": {"cell_angstrom": [10.5, 10.5, 29.0], "elements": "Si Si O O Si O O Si O Si Si Si O O O O Si Si O O O O Si O O O O O Si O Si O O O O O Si O Si O Si O O O O O O O O O Si O Si Si Si Si O Si O O O O O Si Si O O O O O O Si O Hf O Hf O O O O O O O O O Hf O Hf Hf O O O O O O Hf Hf O Hf Hf O O O O O O Hf Hf O Hf Hf Hf O O Hf O Hf O O Hf O Hf O O Hf Hf O Hf O O O O O O Hf O O O O Hf O Hf O O Dy O Dy O O O O O Li O Dy Dy Li Li Li O", "tags": "0110000100011010001011010101101001010110101110000001011100011110110101012221211111212112122112121111211222211121222122222222121122211122112211111111111111111111", "positions_angstrom": [[4.136, 7.156, 6.611], [6.334, 10.42, 13.92], [7.808, 2.805, 11.472], [8.192, 3.64, 8.929], [0.783, 10.255, 6.263], [3.46, 0.611, 9.295], [5.888, 6.121, 8.83], [3.992, 6.329, 11.884], [10.328, 5.417, 8.208], [1.398, 2.364, 6.757], [1.23, 7.497, 6.182], [6.486, 7.573, 12.98], [7.654, 10.007, 14.799], [1.045, 3.868, 6.333], [2.769, 2.722, 10.595], [9.166, 0.664, 9.128], [3.33, 0.616, 7.688], [4.938, 7.411, 9.226], [9.408, 2.136, 14.956], [4.761, 0.127, 7.148], [6.088, 3.676, 13.328], [7.251, 7.102, 14.308], [5.347, 4.935, 7.808], [3.183, 0.338, 11.917], [4.253, 4.158, 8.717], [5.917, 9.072, 13.07], [7.31, 9.97, 7.364], [1.293, 6.786, 10.246], [8.929, 6.738, 11.16], [4.71, 5.647, 6.492], [8.691, 3.638, 10.458], [0.608, 2.029, 8.138], [0.932, 1.259, 5.628], [1.076, 0.741, 10.376], [3.703, 7.352, 8.17], [4.02, 4.874, 11.244], [5.804, 9.42, 7.432], [5.349, 2.687, 10.873], [9.963, 3.683, 14.625], [8.168, 1.87, 6.983], [10.469, 1.536, 9.524], [9.794, 10.191, 6.859], [6.464, 1.073, 12.784], [1.553, 8.823, 12.2], [10.172, 6.987, 12.254], [0.265, 6.257, 5.739], [1.03, 7.616, 7.812], [5.348, 8.243, 6.364], [2.071, 10.156, 7.281], [5.714, 8.797, 8.936], [7.937, 3.423, 7.356], [10.142, 2.861, 10.427], [8.584, 0.428, 7.606], [2.659, 1.068, 10.59], [4.151, 3.602, 10.289], [1.252, 7.299, 11.812], [6.418, 3.913, 7.179], [10.377, 4.962, 6.646], [2.784, 7.264, 5.754], [4.356, 7.41, 10.723], [5.324, 0.491, 15.06], [8.854, 5.137, 11.009], [8.855, 4.824, 14.746], [0.256, 6.779, 8.977], [2.18, 10.1, 13.014], [7.534, 7.347, 11.714], [2.973, 2.084, 7.058], [9.388, 7.347, 9.71], [0.846, 8.879, 5.412], [0.512, 3.758, 15.944], [8.918, 4.305, 6.401], [6.367, 2.588, 12.204], [3.5, 0.33, 23.524], [10.12, 7.327, 22.06], [5.986, 2.078, 21.76], [8.604, 2.382, 19.487], [5.983, 5.577, 21.768], [7.483, 6.257, 16.751], [3.41, 9.531, 17.693], [7.581, 4.096, 18.943], [7.37, 8.179, 19.385], [6.11, 8.931, 16.95], [0.734, 9.076, 21.768], [9.75, 7.768, 15.504], [0.732, 5.578, 21.774], [7.842, 8.166, 16.114], [7.087, 1.514, 18.511], [2.207, 2.078, 23.152], [5.723, 9.089, 18.837], [8.748, 3.826, 23.529], [8.709, 2.083, 21.565], [2.304, 6.042, 16.002], [10.127, 3.885, 19.926], [3.462, 2.085, 21.568], [9.71, 0.412, 19.879], [10.119, 3.828, 22.057], [3.514, 1.79, 19.408], [4.737, 0.152, 19.908], [0.972, 1.637, 14.915], [3.673, 0.439, 16.124], [5.984, 9.077, 21.765], [2.024, 0.389, 19.877], [2.057, 7.12, 19.695], [3.46, 9.076, 21.572], [3.498, 3.827, 23.527], [8.706, 5.576, 21.572], [2.206, 5.576, 23.157], [2.691, 8.966, 19.542], [4.591, 7.716, 19.71], [9.208, 8.942, 19.347], [2.205, 9.076, 23.156], [0.695, 0.721, 18.282], [8.748, 0.33, 23.519], [8.747, 7.327, 23.53], [7.455, 9.076, 23.153], [9.916, 7.197, 20.028], [10.123, 0.328, 22.052], [6.307, 3.826, 23.578], [3.457, 5.576, 21.57], [7.456, 2.078, 23.149], [3.497, 7.326, 23.525], [4.872, 0.328, 22.054], [6.309, 0.329, 23.578], [1.057, 3.826, 23.584], [2.569, 4.26, 16.663], [7.454, 5.576, 23.155], [7.184, 3.262, 16.365], [5.865, 3.228, 17.967], [1.06, 0.328, 23.578], [1.057, 7.329, 23.588], [6.306, 7.328, 23.581], [9.634, 2.044, 17.808], [4.586, 1.644, 17.617], [1.017, 0.248, 16.331], [4.869, 3.827, 22.053], [8.709, 9.074, 21.57], [4.76, 3.457, 19.734], [0.748, 9.092, 18.495], [0.735, 2.079, 21.765], [4.869, 7.325, 22.054], [2.816, 2.216, 15.456], [0.779, 5.62, 19.448], [10.479, 6.106, 17.726], [4.69, 4.342, 16.654], [1.046, 7.726, 16.572], [8.761, 9.579, 17.446], [6.378, 4.902, 15.077], [2.049, 2.179, 18.092], [2.859, 9.856, 14.458], [0.483, 3.445, 13.432], [2.498, 6.505, 12.5], [2.348, 4.735, 18.572], [7.682, 5.942, 19.983], [5.192, 6.535, 12.964], [8.931, 4.718, 17.132], [8.028, 1.084, 16.434], [1.027, 3.083, 11.805], [9.301, 6.62, 14.137], [3.599, 5.933, 19.571], [0.982, 0.666, 13.219]]}, "structure_after_r2SCAN": {"cell_angstrom": [10.5, 10.5, 29.0], "elements": "Si Si O O Si O O Si O Si Si Si O O O O Si Si O O O O Si O O O O O Si O Si O O O O O Si O Si O Si O O O O O O O O O Si O Si Si Si Si O Si O O O O O Si Si O O O O O O Si O Hf O Hf O O O O O O O O O Hf O Hf Hf O O O O O O Hf Hf O Hf Hf O O O O O O Hf Hf O Hf Hf Hf O O Hf O Hf O O Hf O Hf O O Hf Hf O Hf O O O O O O Hf O O O O Hf O Hf O O Dy O Dy O O O O O Li O Dy Dy Li Li Li O", "tags": "0110000100011010001011010101101001010110101110000001011100011110110101012221211111212112122112121111211222211121222122222222121122211122112211111111111111111111", "positions_angstrom": [[4.136, 7.156, 6.611], [6.232, 10.46, 13.763], [7.83, 2.863, 11.47], [8.192, 3.64, 8.929], [0.783, 10.255, 6.263], [3.46, 0.611, 9.295], [5.888, 6.121, 8.83], [3.956, 6.335, 11.872], [10.328, 5.417, 8.208], [1.398, 2.364, 6.757], [1.23, 7.497, 6.182], [6.44, 7.634, 12.869], [7.558, 10.069, 14.624], [1.045, 3.868, 6.333], [2.758, 2.732, 10.555], [9.166, 0.664, 9.128], [3.33, 0.616, 7.688], [4.938, 7.411, 9.226], [9.29, 2.249, 14.719], [4.761, 0.127, 7.148], [6.022, 3.72, 13.229], [7.23, 7.222, 14.188], [5.347, 4.935, 7.808], [3.176, 0.355, 11.894], [4.253, 4.158, 8.717], [5.812, 9.109, 12.911], [7.31, 9.97, 7.364], [1.282, 6.708, 10.241], [8.907, 6.785, 11.106], [4.71, 5.647, 6.492], [8.715, 3.67, 10.448], [0.608, 2.029, 8.138], [0.932, 1.259, 5.628], [1.069, 0.726, 10.342], [3.703, 7.352, 8.17], [3.935, 4.878, 11.231], [5.804, 9.42, 7.432], [5.37, 2.734, 10.788], [9.852, 3.791, 14.375], [8.168, 1.87, 6.983], [10.463, 1.544, 9.524], [9.794, 10.191, 6.859], [6.421, 1.098, 12.628], [1.533, 8.84, 12.053], [10.137, 7.031, 12.21], [0.265, 6.257, 5.739], [1.03, 7.616, 7.812], [5.348, 8.243, 6.364], [2.071, 10.156, 7.281], [5.714, 8.797, 8.936], [7.937, 3.423, 7.356], [10.163, 2.898, 10.386], [8.584, 0.428, 7.606], [2.638, 1.076, 10.576], [4.137, 3.616, 10.274], [1.224, 7.301, 11.781], [6.418, 3.913, 7.179], [10.377, 4.962, 6.646], [2.784, 7.264, 5.754], [4.334, 7.409, 10.71], [5.211, 0.57, 14.861], [8.869, 5.188, 10.938], [8.75, 4.93, 14.544], [0.256, 6.779, 8.977], [2.141, 10.085, 12.94], [7.485, 7.378, 11.602], [2.973, 2.084, 7.058], [9.4, 7.403, 9.668], [0.846, 8.879, 5.412], [0.422, 3.856, 15.68], [8.918, 4.305, 6.401], [6.36, 2.632, 12.132], [3.312, 0.489, 23.267], [9.931, 7.487, 21.804], [5.798, 2.237, 21.504], [8.46, 2.505, 19.248], [5.795, 5.736, 21.511], [7.438, 6.352, 16.592], [3.325, 9.632, 17.484], [7.434, 4.205, 18.707], [7.246, 8.337, 19.077], [5.992, 9.044, 16.714], [0.546, 9.235, 21.511], [9.691, 7.92, 15.377], [0.544, 5.738, 21.517], [7.776, 8.28, 15.99], [6.945, 1.616, 18.281], [2.018, 2.238, 22.896], [5.57, 9.252, 18.588], [8.56, 3.986, 23.272], [8.521, 2.242, 21.308], [2.214, 6.127, 15.8], [9.964, 4.03, 19.655], [3.274, 2.244, 21.312], [9.562, 0.582, 19.636], [9.931, 3.987, 21.801], [3.339, 1.97, 19.159], [4.549, 0.314, 19.661], [0.859, 1.752, 14.714], [3.543, 0.535, 15.93], [5.796, 9.236, 21.508], [1.859, 0.561, 19.602], [1.941, 7.267, 19.318], [3.272, 9.235, 21.315], [3.309, 3.986, 23.27], [8.518, 5.736, 21.315], [2.017, 5.736, 22.9], [2.548, 9.129, 19.31], [4.466, 7.873, 19.481], [9.076, 9.101, 19.132], [2.017, 9.235, 22.899], [0.538, 0.865, 18.022], [8.56, 0.49, 23.262], [8.558, 7.487, 23.274], [7.266, 9.235, 22.896], [9.784, 7.343, 19.76], [9.934, 0.487, 21.795], [6.119, 3.986, 23.321], [3.269, 5.736, 21.314], [7.268, 2.238, 22.892], [3.308, 7.486, 23.269], [4.684, 0.488, 21.797], [6.121, 0.489, 23.322], [0.869, 3.985, 23.328], [2.469, 4.35, 16.451], [7.266, 5.736, 22.899], [7.062, 3.377, 16.154], [5.737, 3.344, 17.748], [0.871, 0.488, 23.322], [0.868, 7.489, 23.331], [6.118, 7.487, 23.324], [9.484, 2.198, 17.541], [4.434, 1.774, 17.383], [1.018, 0.359, 16.104], [4.68, 3.986, 21.796], [8.52, 9.233, 21.313], [4.613, 3.605, 19.486], [0.607, 9.254, 18.273], [0.546, 2.239, 21.508], [4.681, 7.485, 21.798], [2.716, 2.31, 15.179], [0.675, 5.741, 19.218], [10.392, 6.18, 17.491], [4.583, 4.467, 16.433], [1.002, 7.827, 16.426], [8.66, 9.788, 17.235], [6.284, 5.041, 14.925], [1.897, 2.324, 17.79], [2.819, 9.763, 14.351], [0.353, 3.558, 13.165], [2.47, 6.533, 12.499], [2.241, 4.814, 18.368], [7.572, 6.107, 19.659], [5.188, 6.532, 12.917], [8.867, 4.76, 16.928], [7.875, 1.218, 16.198], [1.134, 3.433, 11.596], [9.224, 6.735, 14.065], [3.491, 6.092, 19.278], [0.932, 0.636, 13.125]]}, "notes_on_the_results": {"known_limit": "Where our DFT code holds a lanthanide's 4f shell in the core, it uses pslibrary's PAW files with an added f projector. That projector was set by agreement with VASP, so a repeat in VASP isn't wholly independent. "}, "run_times": ["melt and quench of 2 cells with the learned potential PET-MAD, 64 runs (160 atoms): 2,082 to 7,195 s each on 4 vCPUs (AMD EPYC, Intel Xeon).", "r²SCAN relaxation in our DFT code, 128 runs (160 atoms): 103 to 866 s each on 16 vCPUs (AMD EPYC, Intel Xeon).", "HSE06 single point in our DFT code, 4 runs (160 atoms): 633 to 886 s each on 16 vCPUs (AMD EPYC, Intel Xeon)."]}